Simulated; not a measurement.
{"formula": "Bi2(SeO4)(TeO3)2", "space_group": "C2/c", "property": "electronic permittivity and Born charges", "method": {"name": "HSE06 perturbation theory, with the ions held, on the structure from r²SCAN", "program": "dft", "known_error": "In our tests of HSE06 on 19 crystals without moments, the electronic permittivity was typically 2% from the measured one, and at worst 35% too low."}, "notes": ["The indices and the reflectance, at normal incidence, hold well below the gap and above the vibrations, and the polarisability is by Clausius and Mossotti's relation. A single permittivity is a mean over directions, and the single index and the reflectance follow from the mean electronic permittivity. The principal indices are listed lowest first, and the birefringence is their spread.", "Tensors have x along a and y in the plane of a and b, and a Born tensor is that of the atom at its site's listed position, with a row for each direction of the field. An element's sites are numbered in the structure's order.", "The structure's stability wasn't tested in HSE06.", "The values leave out spin–orbit coupling.", "The remaining notes are on the crystal's structure and ground state.", "With spin–orbit coupling a gap in r²SCAN is usually too narrow, so it needn't be nearer the real one than the gap without."], "caution": "The crystal's structure or ground state is in some doubt; see the notes after the results.", "values": {"electronic_permittivity": 4.07, "refractive_index": 2.02, "principal_refractive_indices": [1.953, 1.997, 2.103], "birefringence": 0.149, "reflectance_below_the_gap": 0.114, "electronic_polarisability_Å3_per_formula_unit": 28.2, "electronic_permittivity_tensor": [[3.83, 0, -0.08], [0, 3.99, 0], [-0.08, 0, 4.41]], "born_charges_e": [{"site": "Bi", "mean": 4.59, "tensor": [[4.58, 0.24, -0.21], [-0.05, 4.34, -0.39], [-0.19, 0.53, 4.85]]}, {"site": "Te", "mean": 3.8, "tensor": [[2.86, -0.15, -0.52], [0.24, 3.81, 0.39], [-0.26, 0.15, 4.73]]}, {"site": "Se", "mean": 3.79, "tensor": [[3.75, 0, 1.18], [0, 3.58, 0], [0.24, 0, 4.05]]}, {"site": "O1", "mean": -1.81, "tensor": [[-1.62, 0.15, -0.38], [0.16, -1.65, -0.53], [-0.31, -0.55, -2.17]]}, {"site": "O2", "mean": -1.89, "tensor": [[-2.43, -0.94, -0.17], [-0.96, -1.67, 0.18], [0, 0.13, -1.58]]}, {"site": "O3", "mean": -2.38, "tensor": [[-1.8, 0.55, 0.95], [0.76, -2.01, -0.7], [1.49, -0.77, -3.35]]}, {"site": "O4", "mean": -1.96, "tensor": [[-1.45, -0.02, -0.82], [0.58, -1.6, 0.74], [-1.39, 0.36, -2.83]]}, {"site": "O5", "mean": -2.23, "tensor": [[-2.01, -0.09, 0.55], [0.93, -3.02, 0.63], [0.54, 0.75, -1.67]]}]}, "structure": {"cell": {"a": 16.073, "b": 7.671, "c": 8.178, "beta": 112.18}, "sites": [["Bi", "8f", 0.184, 0.1519, 0.1485], ["Te", "8f", 0.1165, 0.4293, 0.4641], ["Se", "4e", 0, 0.9019, 0.25], ["O", "8f", 0.0146, 0.2195, 0.9253], ["O", "8f", 0.0916, 0.0226, 0.309], ["O", "8f", 0.1302, 0.3753, 0.2495], ["O", "8f", 0.1954, 0.2711, 0.6201], ["O", "8f", 0.2012, 0.3857, 0.0039]], "relaxed_in": "r²SCAN", "starting_structure": "a measured one from the Crystallography Open Database"}, "ground_state": {"method": "r²SCAN", "program": "dft", "energy_above_hull_meV_per_atom": 21, "magnetic_order": "none"}, "notes_on_the_results": {"notes": ["The remaining notes are on the crystal's structure and ground state.", "The ground state's band edges weren't searched for again with spin–orbit coupling, so its gap with that may be too wide.", "Without spin–orbit coupling, a wide gap in r²SCAN of an oxide of Bi is typically within about 10% of the measured edge of absorption."]}, "run_times": {"this_property": ["HSE06 single point (30 atoms, 6 k-points): 17 s on 16 vCPUs (AMD EPYC).", "HSE06 DFPT permittivity and Born charges with their ground state (30 atoms, 6 k-points, further k-points of its own for the field's response): 2.2 min on 16 vCPUs (AMD EPYC).", "Together these used 40 vCPU-minutes."]}}